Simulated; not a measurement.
{"formula": "Hg3Se2Cl2", "space_group": "I2_13", "property": "point defect", "of": {"defect": "N on Se's site"}, "method": {"name": "HSE06 supercell at one k-point, with the atoms held where r²SCAN+rVV10 left them after a search in PBEsol, and corrected for its size", "program": "VASP 6.6.1, with our DFT code for the band gap and the permittivities, and pydefect 0.10.1 for the correction"}, "notes": ["Charges from +3 to −1 were calculated, in a supercell of 56 atoms whose images lie 12.8 Å apart. There, at one mean-value k-point, away from Γ, VASP relaxed 19 defect structures with PBEsol, and then, with r²SCAN+rVV10, the best at each charge that the defect held. A relaxation stops, often at its first step in the second functional, once it is predicted to gain under 4 meV more in the first or 8 meV in the second, and that gain is counted. One that runs out of steps may have up to 50 meV left. The size correction (after Kumagai and Oba) uses a static permittivity of 14.2.", "Only the nearest neighbours are listed, so longer bonds may be left out.", "The remaining notes are on the crystal's structure and ground state.", "The gap in r²SCAN+rVV10 is typically 20 to 30% too narrow, by our tests."], "caution": "Some of these results are doubtful; see the notes after them.", "values": {"host_band_gap_eV": 2.89, "stable_charges": null, "transition_levels": [{"charges": "+2/+1", "above_valence_band_eV": null, "below_conduction_band_eV": null}, {"charges": "+1/0", "above_valence_band_eV": null, "below_conduction_band_eV": null}, {"charges": "0/-1", "above_valence_band_eV": 1.69, "below_conduction_band_eV": 1.2}]}, "structure": {"cell": {"a": 9.058}, "sites": [["Hg", "12b", 0.3084, 0, 0.25], ["Se", "8a", 0.2768, 0.2768, 0.2768], ["Cl", "8a", 0.0189, 0.0189, 0.0189]], "relaxed_in": "r²SCAN+rVV10", "starting_structure": "a measured one from the Crystallography Open Database"}, "ground_state": {"method": "r²SCAN+rVV10", "program": "our DFT code", "energy_above_hull_meV_per_atom": 0, "magnetic_order": "none"}, "notes_on_the_results": {"notes": ["VASP then ran HSE06 on five of the defect's structures and on the perfect cell, with the atoms held. Those are the states that were stable in r²SCAN or might become so, and the hybrid hasn't tested any other charge. The valence-band top is the perfect cell's highest level, moved by r²SCAN's step from its k-point to the true top, and the gap of 2.9 eV is HSE06's by our DFT code. These values leave out spin–orbit coupling, which narrows the ground state's gap by 0.02 eV.", "The study in r²SCAN has these doubts. The closed shell at a charge of +1 came out unstable beside a stable open one, from whose structure it wasn't started. So a lower form or spin of it may have been missed, and its energy and levels aren't settled. That charge may be the lowest in mid-gap, so the energy there isn't settled. The hybrid ran only on its structures, so a level beside a charge of +1 isn't settled here either.", "As the Fermi level rises through the gap, the defect's charge seems to go from +2 to +1, then 0, then −1. (+2/+1) isn't settled, and came out 1.13 eV above the valence-band top and 1.75 eV below the conduction-band bottom. (+1/0) isn't settled, and came out 1.15 eV above the valence-band top and 1.73 eV below the conduction-band bottom. (0/−1) lies 1.69 eV above the valence-band top and 1.20 eV below the conduction-band bottom.", "Counting from the valence-band top, the study from r²SCAN+rVV10's energies, in the same gap, has (+3/+2) at 0.06 eV; (+2/0) at 0.95 eV; (0/−1) at 1.58 eV. Not all of that study's levels are settled.", "At a charge of −1, it has 3 Hg at 2.11 Å, where Se had 3 Hg at 2.54 Å, and lies 0.4 Å off the site. At a charge of 0, with one unpaired electron and 90% of the atoms' spin on one N, it has 3 Hg at 2.11 Å, where Se had 3 Hg at 2.54 Å, and lies 0.9 Å off the site. At a charge of +1, it has 1 Cl at 1.75 Å and 3 Hg at 2.24 Å, where Se had 3 Hg at 2.54 Å, and lies 1.9 Å off the site. At a charge of +2, with one unpaired electron and 80% of the atoms' spin on one N, it has 1 Cl at 1.66 Å and 2 Hg at 2.17 Å, where Se had 3 Hg at 2.54 Å (of which 1 Hg is now 4.14 Å away), and lies 0.9 Å off the site, and one Cl atom has moved 3.1 Å towards the defect's site.", "At a charge of +3, HSE06 leaves a force of 1.2 eV/Å, net of any in the perfect cell, on an atom of a localised state that misses being stable by 0.09 eV, so that state might gain up to some tenths of an eV by relaxing.", "HSE06 often makes so wide a gap too narrow, by a few tenths of an eV or, in the widest, by over 2 eV, so levels may lie further from one edge or both than is given, and one just inside the true gap may be missed."], "on_the_method": {"known_error": "Only two deep acceptors' levels were checked, which were 0.06 and 0.13 eV deeper than measured."}}, "run_times": {"this_property": ["Our DFT code, r²SCAN single point, 2 runs (14 atoms): 10 s (3×3×3 k-mesh) and 23 s (5×5×5 k-mesh) on 4 vCPUs (Intel Xeon).", "Our DFT code, r²SCAN single point with band energies, 2 runs (14 atoms, 3×3×3 k-mesh): 20 s (bands at 9 k-points) and 23 s (bands at 22 k-points) on 4 vCPUs (Intel Xeon).", "Our DFT code, HSE06 single point with band energies (14 atoms, 3×3×3 k-mesh, bands at 1 k-point): 30 s on 16 vCPUs (AMD EPYC).", "Our DFT code, r²SCAN single point with band energies (14 atoms, 4×4×4 k-mesh, bands at 4 k-points): 19 s on 4 vCPUs (Intel Xeon).", "Our DFT code, r²SCAN DFPT Γ-point phonons, permittivity and Born charges with their ground state (14 atoms, 4×4×4 k-mesh, further k-points of its own for the field's response): 45 s on 16 vCPUs (AMD EPYC).", "pydefect, finite-size charge corrections, 25 runs: 2 to 3 s each on 4 vCPUs, summing to 54 s.", "Its runs, timed or not, include those on the perfect crystal, and the semilocal search for the defect's structures."]}}